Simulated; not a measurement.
{"formula": "CaNbF6", "space_group": "P-1", "property": "dielectric response", "method": {"name": "r²SCAN finite displacements for the vibrations and the Born charges, by forces and Berry phases, and HSE06 perturbation theory for the electronic permittivity, at 0 K, in its magnetic order", "program": "dft", "known_error": "In our tests of this method on magnetic insulators in which HSE06 gave a value, most of them with a U, the electronic permittivity was typically 5% from the measured one (12 crystals, whose mean errors reached 10%), and the static one typically 7% (15, many measured at room temperature, whose mean errors reached 21%), but no tested crystal had a moment on a 4d or 5d metal."}, "notes": ["Perturbation theory here doesn't take r²SCAN with spin, so the electronic permittivity is HSE06's, on the same structure.", "The indices and the reflectance, at normal incidence, hold well below the gap and above the vibrations, and the polarisability is by Clausius and Mossotti's relation. A single permittivity is a mean over directions, and the single index and the reflectance follow from the mean electronic permittivity. The principal indices are listed lowest first, and the birefringence is their spread.", "Tensors have x along a and y in the plane of a and b, and a Born tensor is that of the atom at its site's listed position, with a row for each direction of the field. An element's sites are numbered in the structure's order.", "The listed frequencies are harmonic, at Γ and transverse, with each degenerate set given once. Stability away from Γ wasn't calculated.", "The remaining notes are on the crystal's structure and ground state.", "The crystal's structure is within 0.1 Å of space group C2/m.", "r²SCAN can choose the wrong magnetic order, or give one to a crystal that really has none."], "caution": "Some of these results are doubtful; see the notes after them.", "structure": {"cell": {"a": 5.858, "b": 5.866, "c": 5.868, "alpha": 62.59, "beta": 62.58, "gamma": 62.62}, "sites": [["Ca", "1a", 0, 0, 0], ["Nb", "1h", 0.5, 0.5, 0.5], ["F", "2i", 0.2578, 0.7441, 0.2747], ["F", "2i", 0.2614, 0.2718, 0.7525], ["F", "2i", 0.2731, 0.7369, 0.7321]], "relaxed_in": "r²SCAN", "starting_structure": "a guess, made by putting other elements into another crystal's structure, and relaxing or resizing it with learned potentials"}, "values": {"static_permittivity": 5.35, "electronic_permittivity": 1.92, "ionic_permittivity": 3.43, "refractive_index": 1.39, "principal_refractive_indices": [1.38, 1.388, 1.388], "birefringence": 0.008, "reflectance_below_the_gap": 0.026, "electronic_polarisability_Å3_per_formula_unit": 8.45, "static_permittivity_tensor": [[5.19, -0.26, -0.16], [-0.26, 5.43, -0.06], [-0.16, -0.06, 5.44]], "electronic_permittivity_tensor": [[1.91, -0.01, -0.01], [-0.01, 1.92, 0], [-0.01, 0, 1.92]], "born_charges_e": [{"site": "Ca", "mean": 2.68, "tensor": [[2.67, 0.01, 0.02], [-0.04, 2.69, 0], [-0.04, -0.01, 2.69]]}, {"site": "Nb", "mean": 4.35, "tensor": [[4.18, -0.21, -0.16], [-0.17, 4.4, -0.08], [-0.1, -0.07, 4.46]]}, {"site": "F1", "mean": -1.17, "tensor": [[-1.46, 0.58, -0.71], [0.53, -0.86, 0.41], [-0.7, 0.44, -1.19]]}, {"site": "F2", "mean": -1.17, "tensor": [[-1.44, -0.49, 0.77], [-0.49, -0.91, 0.46], [0.73, 0.43, -1.17]]}, {"site": "F3", "mean": -1.17, "tensor": [[-0.53, 0.01, 0.01], [0.06, -1.77, -0.83], [0.04, -0.83, -1.21]]}], "infrared_active_frequencies_cm-1": [112, 112, 140, 179, 204, 206, 276, 296, 298, 493, 523, 524], "permittivity_that_each_adds": [0.37, 0.42, 0.0, 0.6, 0.46, 0.42, 0.09, 0.05, 0.05, 0.34, 0.32, 0.32], "other_optical_frequencies_cm-1": [10, 18, 21, 208, 211, 212, 289, 293, 643], "highest_polar_longitudinal_frequency_cm-1": 656}, "ground_state": {"method": "r²SCAN", "program": "dft", "energy_above_hull_meV_per_atom": 28, "magnetic_order": "ferromagnetic", "kind_of_order_is_decided_in_this_method": false}, "notes_on_the_results": {"notes": ["Of the 3.43 that the ions add to the mean permittivity, 0.60 comes from the vibration at 179 cm⁻¹ (kinetic energy 67% F, 21% Ca and 13% Nb), 0.46 from that at 204 cm⁻¹ (64% F and 32% Ca) and 0.42 from that at 206 cm⁻¹ (67% F and 29% Ca). The lowest vibration that adds 0.1 or more is at 112 cm⁻¹ (95% F), and adds 0.37. The polar vibrations' mean frequency, weighted by what each adds and taken over inverse squares, is 178 cm⁻¹.", "The lowest optical vibration's kinetic energy is 100% F, and the highest one's 100% F.", "The lowest frequency is too near zero to tell whether the crystal would distort, since for such a vibration a real one under 20 cm⁻¹ can't be told from an imaginary one.", "Where the gap without exact exchange is narrow or closed, as it is here, HSE06's electronic permittivity can be far off.", "Whether it has a gap depends on its magnetic state, since it is a metal in at least one other that was tried.", "The structure's symmetry forbids piezoelectricity.", "For comparison, the crystal was relaxed again and calculated wholly in PBEsol, with a U of 3.5 eV on Nb. Its volume there is the same, and its space group is R-3m. Its gap on the k-mesh is then 1.91 eV. That gives a mean electronic permittivity of 2.05 and a static one of 5.66, with the lowest vibration at 22 cm⁻¹. That relaxation, and any run in PBEsol with phonons or Berry phases, count in this record's times, but not in its values.", "The remaining notes are on the crystal's structure and ground state.", "The crystal's relaxation began in space group R-3 with 8 atoms in the primitive cell, and didn't keep that symmetry.", "The magnetic order is undecided, since the lowest states are too close to rank with confidence.", "The gap depends on the order: in r²SCAN and on the same k-points, another state, with opposed spins and no net moment, has a gap that is 0.05 eV wider.", "Without a U, the gap in r²SCAN of a compound with moments on an open d shell can be several times too narrow."]}, "run_times": {"this_property": ["r²SCAN finite-difference Γ-point phonons with their ground state (8 atoms, 150 k-points, spin-polarised): 8.6 min on 16 vCPUs (Intel Xeon).", "r²SCAN single point with Berry-phase polarisation, 25 runs (8 atoms, 7×7×7 k-mesh, spin-polarised): 9 to 60 s each on 16 vCPUs, summing to 14 min.", "HSE06 single point (8 atoms, 60 k-points, spin-polarised): 16 s on 16 vCPUs (AMD EPYC).", "HSE06 DFPT permittivity and Born charges with their ground state (8 atoms, 60 k-points, further k-points of its own for the field's response, spin-polarised): 4.5 min on 32 vCPUs (Intel Xeon).", "PBEsol+U single point, 4 runs (16 atoms, spin-polarised): from 10 s (24 k-points, light settings) to 23 s (36 k-points) on 4 vCPUs (AMD EPYC), summing to 56 s.", "PBEsol+U single point (8 atoms, 252 k-points, spin-polarised): 12 s on 16 vCPUs (AMD EPYC).", "PBEsol+U search for the lowest filling of the orbitals, 2 runs (16 atoms, 8 k-points, spin-polarised, light settings): 7 to 31 s each on 4 vCPUs (AMD EPYC).", "PBEsol+U relaxation, 2 runs (16 atoms, spin-polarised): 18 s (126 k-points, 2 steps) and 22 s (36 k-points, 11 steps) on 16 vCPUs (AMD EPYC).", "PBEsol+U single point with band energies, 2 runs (8 atoms, 252 k-points, spin-polarised): 14 s (bands at 229 k-points) and 16 s (bands at 88 k-points) on 16 vCPUs (AMD EPYC).", "PBEsol+U DFPT Γ-point phonons, permittivity and Born charges with their ground state (8 atoms, 5×5×5 k-mesh, further k-points of its own for the field's response, spin-polarised): 2.6 min on 16 vCPUs (Intel Xeon).", "Together these used 9.6 vCPU-hours."]}}